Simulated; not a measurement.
{"formula": "Sc6FeCu5", "space_group": "Immm", "property": "altermagnetism and spin splitting", "method": {"name": "r²SCAN", "program": "dft", "known_error": "Its classing of a given order agreed with a second analysis for all 137 antiferromagnets in our tests, so it is as sure as the calculated order and structure."}, "notes": ["In the calculated order, spins are opposed in all of the Fe–Fe pairs at 4.57 Å and in none at 6.43 Å. The real crystal's pattern can be another.", "The remaining notes are on the crystal's structure and ground state.", "r²SCAN puts the magnetic metals Cr, Fe and Co too low in energy beside many of their compounds, so one that has been made can seem unstable, most of all where that element is among its competing phases.", "r²SCAN can give a metal moments that are too large, or that the real one lacks, and can choose the wrong order."], "structure": {"cell": {"a": 4.567, "b": 6.426, "c": 13.721}, "sites": [["Sc", "4g", 0, 0.2436, 0], ["Sc", "8l", 0, 0.2535, 0.3359], ["Fe", "2b", 0, 0.5, 0.5], ["Cu", "2c", 0.5, 0.5, 0], ["Cu", "4i", 0, 0, 0.165], ["Cu", "4j", 0.5, 0, 0.3329]], "relaxed_in": "r²SCAN", "starting_structure": "a calculated one from the Alexandria database"}, "values": {"is_altermagnet": false, "largest_spin_moment_within_a_sphere_μB": 1.62}, "ground_state": {"method": "r²SCAN", "program": "dft", "energy_above_hull_meV_per_atom": 46, "magnetic_order": "antiferromagnetic"}, "notes_on_the_results": {"notes": ["It isn't an altermagnet, since a translation takes one spin's atoms to the other's, which makes the two spins' bands the same at every k-point. None of the orders that were searched is one."]}}